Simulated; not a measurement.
{"material": "AlN with Mg on 4.17% of the cation sites and Si on 4.17% of the cation sites, stress-free", "series": ["AlN with 2 Mg on cation sites and 2 X on cation sites, in a cell of 48 formula units, stress-free: the element X changes", "Wurtzites with 2 Mg on cation sites and 2 Si on cation sites, in a cell of 48 formula units, stress-free: the host changes", "AlN with 2 X on cation sites and 2 Si on cation sites, in a cell of 48 formula units, stress-free: the element X changes", "AlN with n Mg on cation sites and n Si on cation sites, in a cell of 48 formula units, stress-free: the number n changes"], "method": "Plane-wave PAW DFT in our DFT code, with static nuclei, in a neutral periodic cell of 48 formula units, Al44Mg2Si2N48. Structures were searched with the learned potential PET-MAD, which also proposed the steps, and relaxed on r²SCAN+rVV10's forces at the k-point (¼, ¼, ¼). Values in r²SCAN, PBEsol and LDA are each relaxed again in that functional, on its own lattice, and HSE06's are single points on the r²SCAN+rVV10 structures. Energies, gaps and charges are taken on four k-points that include Γ, after a search for lower electronic states, which also tries spin in the main method, and in the others if the gap is narrow. A gap is between the last filled and the first empty level there, a defect's included. The smooth cutoff is centred at 570 eV, or 510 eV in HSE06. The cell's size and c/a are free, and it keeps its hexagonal or cubic shape. The cations are in one fixed quasi-random arrangement. Coordinations are Hoppe's effective ones, with their weighted bond lengths. The layered structure is the wurtzite's own cell, relaxed with each column's mean buckling held at zero, so it needn't be a minimum. Rock salt and zinc blende have a quasi-random arrangement of their own. Two cells' levels are lined up by the mean electrostatic potential at their N atoms. There is no vibrational, surface or interface energy.", "known_errors": ["The checks against measurements give mean differences, for r²SCAN+rVV10 unless another method is named. Our marks were set beforehand. A value's is in brackets, and changes between compositions or stresses have to be within 50% of their size, with 80% going the right way.", "The lattice constant a, against AlScN and GaScN films: 0.8% off on 13 values (mark 1%); the changes are 31% off; 9 of 9 go the right way. This met our marks.", "The ratio c/a, against AlScN, AlBN, GaScN and ZnMgO films: 0.9% off on 20 values (mark 1.5%); the changes are 33% off; 12 of 12 go the right way. This met our marks.", "The HSE06 gap, against AlScN, AlBN, AlYN and ZnMgO films: 12% off on 13 values (mark 10%); the changes are 39% off; 7 of 8 go the right way. This missed our marks.", "The dopant's share past which rock salt is lower than wurtzite, against where it first appears in films: 33% off on 4 values (mark 25%). This missed our marks. It's 49% against 35 to 40% in AlScN, 37% against 58% in ZnMgO, and 19% against 30% in AlCrN.", "Other dopants weren't checked, nor the effects of vacancies or strain.", "VASP's r²SCAN+rVV10 differs by 1% on 7 energies (of 339 meV per formula unit on average).", "In undoped crystals, on 33 energies (of 350 meV per formula unit on average), the differences from the RPA are 3% for r²SCAN+rVV10, 5% for r²SCAN, 9% for PBEsol, 6% for LDA and 4% for HSE06.", "A doped cell's stress-free phases are searched twice, the second time harder. So a lower form may remain.", "Another quasi-random arrangement of the dopants changed 36 energies between phases by 5% on average, and 27 meV per formula unit at most."], "energy_over_the_wurtzite_phase_meV_per_formula_unit": {"layered hexagonal (held flat)": {"r²SCAN+rVV10": 224.2, "r²SCAN": 234.4, "PBEsol": 190.1, "LDA": 186.2, "HSE06": 222.6, "methods_agree_on_the_sign": "yes"}, "rock salt": {"r²SCAN+rVV10": 316.2, "r²SCAN": 357.6, "PBEsol": 222.3, "LDA": 207.1, "HSE06": 306.7, "methods_agree_on_the_sign": "yes"}, "zinc blende": {"r²SCAN+rVV10": 56.1, "r²SCAN": 56.5, "PBEsol": 52.0, "LDA": 52.8, "HSE06": 60.3, "methods_agree_on_the_sign": "yes"}}, "lowest_of_these": {"r²SCAN+rVV10": "wurtzite", "r²SCAN": "wurtzite", "PBEsol": "wurtzite", "LDA": "wurtzite", "HSE06": "wurtzite"}, "changes": {"from": "AlN, stress-free", "the layered hexagonal (held flat) phase's energy over the wurtzite phase's, in meV per formula unit": {"r²SCAN+rVV10": 6.8, "r²SCAN": 7.0, "PBEsol": 5.4, "LDA": 5.0, "HSE06": 6.7, "methods_agree_on_the_sign": "yes"}, "the rock salt phase's energy over the wurtzite phase's, in meV per formula unit": {"r²SCAN+rVV10": 15.3, "r²SCAN": 15.4, "PBEsol": 13.6, "LDA": 13.1, "HSE06": 16.3, "methods_agree_on_the_sign": "yes"}, "the zinc blende phase's energy over the wurtzite phase's, in meV per formula unit": {"r²SCAN+rVV10": 8.2, "r²SCAN": 8.2, "PBEsol": 7.5, "LDA": 7.7, "HSE06": 8.0, "methods_agree_on_the_sign": "yes"}, "the wurtzite phase's gap, in eV": {"r²SCAN+rVV10": -0.27, "r²SCAN": -0.27, "PBEsol": -0.25, "LDA": -0.26, "HSE06": -0.26, "methods_agree_on_the_sign": "yes"}, "the wurtzite phase's last filled and first empty levels, in eV": {"HSE06": [0.2, -0.05]}}, "phases": {"wurtzite": {"search": "PET-MAD relaxed 51 starts, of which 51 kept this phase, and r²SCAN+rVV10 refined 2.", "r²SCAN+rVV10": {"a_A": 3.106, "c_A": 4.977, "c_over_a": 1.602, "mean_u": 0.3816, "least_and_most_buckling_of_a_column_A": [0.49, 0.67], "volume_per_cation_site_A3": 20.79, "by_element": {"Al": {"coordination": 4.0, "bond_A": 1.888, "bader_charge_e": 2.5}, "Mg": {"coordination": 4.0, "bond_A": 2.028, "bader_charge_e": 1.69}, "Si": {"coordination": 4.0, "bond_A": 1.774, "bader_charge_e": 3.15}, "N": {"coordination": 3.9, "bond_A": 1.885, "bader_charge_e": -2.49}}}, "r²SCAN": {"a_A": 3.109, "c_A": 4.983}, "PBEsol": {"a_A": 3.115, "c_A": 4.987}, "LDA": {"a_A": 3.091, "c_A": 4.949}, "gap_eV": {"r²SCAN+rVV10": 4.62, "r²SCAN": 4.63, "PBEsol": 3.86, "LDA": 4.16, "HSE06": 5.37}}, "layered hexagonal (held flat)": {"r²SCAN+rVV10": {"a_A": 3.292, "c_A": 4.136, "c_over_a": 1.256, "mean_u": 0.5, "least_and_most_buckling_of_a_column_A": [0.0, 0.0], "volume_per_cation_site_A3": 19.41, "by_element": {"Al": {"coordination": 4.7, "bond_A": 1.945, "bader_charge_e": 2.53}, "Mg": {"coordination": 4.9, "bond_A": 2.053, "bader_charge_e": 1.71}, "Si": {"coordination": 4.6, "bond_A": 1.843, "bader_charge_e": 3.16}, "N": {"coordination": 4.7, "bond_A": 1.942, "bader_charge_e": -2.52}}}, "r²SCAN": {"a_A": 3.295, "c_A": 4.141}, "PBEsol": {"a_A": 3.304, "c_A": 4.144}, "LDA": {"a_A": 3.279, "c_A": 4.104}, "gap_eV": {"r²SCAN+rVV10": 3.83, "r²SCAN": 3.85, "PBEsol": 3.14, "LDA": 3.34, "HSE06": 4.56}, "last_filled_and_first_empty_levels'_shifts_from_the_wurtzite_phase_eV": {"HSE06": [1.02, 0.2]}}, "rock salt": {"search": "PET-MAD relaxed 51 starts, of which 51 kept this phase, and r²SCAN+rVV10 refined 2.", "r²SCAN+rVV10": {"a_A": 4.038, "volume_per_cation_site_A3": 16.46, "by_element": {"Al": {"coordination": 6.0, "bond_A": 2.017, "bader_charge_e": 2.54}, "Si": {"coordination": 6.0, "bond_A": 1.937, "bader_charge_e": 3.15}, "Mg": {"coordination": 6.0, "bond_A": 2.099, "bader_charge_e": 1.71}, "N": {"coordination": 5.9, "bond_A": 2.016, "bader_charge_e": -2.54}}}, "r²SCAN": {"a_A": 4.043}, "PBEsol": {"a_A": 4.049}, "LDA": {"a_A": 4.015}, "gap_eV": {"r²SCAN+rVV10": 4.71, "r²SCAN": 4.71, "PBEsol": 3.84, "LDA": 3.97, "HSE06": 5.35}, "last_filled_and_first_empty_levels'_shifts_from_the_wurtzite_phase_eV": {"HSE06": [0.73, 0.71]}}, "zinc blende": {"search": "PET-MAD relaxed 51 starts, of which 51 kept this phase, and r²SCAN+rVV10 refined 2.", "r²SCAN+rVV10": {"a_A": 4.369, "volume_per_cation_site_A3": 20.85, "by_element": {"Al": {"coordination": 4.0, "bond_A": 1.89, "bader_charge_e": 2.49}, "Si": {"coordination": 4.0, "bond_A": 1.774, "bader_charge_e": 3.14}, "Mg": {"coordination": 4.0, "bond_A": 2.022, "bader_charge_e": 1.69}, "N": {"coordination": 3.9, "bond_A": 1.886, "bader_charge_e": -2.49}}}, "r²SCAN": {"a_A": 4.374}, "PBEsol": {"a_A": 4.38}, "LDA": {"a_A": 4.346}, "gap_eV": {"r²SCAN+rVV10": 2.89, "r²SCAN": 2.93, "PBEsol": 2.25, "LDA": 2.28, "HSE06": 3.57}, "last_filled_and_first_empty_levels'_shifts_from_the_wurtzite_phase_eV": {"HSE06": [0.57, -1.23]}}}, "r²SCAN+rVV10_structure_of_the_wurtzite_phase": {"cell_A": [[9.318, 0.0, 0.0], [0.0, 10.759, 0.0], [0.0, 0.0, 9.954]], "fractional_positions": {"Al": "0.9998 0.0003 0.0001; 0.1671 0.2504 0.9991; 0.9997 0.1669 0.2497; 0.1672 0.4163 0.2491; 0.0013 0.9995 0.4997; 0.1693 0.2502 0.5005; 0.0003 0.1670 0.7497; 0.1660 0.4165 0.7481; 0.0006 0.4995 0.9990; 0.1666 0.7496 0.9993; 0.0005 0.6650 0.2511; 0.1658 0.9163 0.2509; 0.9987 0.5004 0.5025; 0.1631 0.7499 0.5013; 0.9992 0.6665 0.7500; 0.1664 0.9173 0.7520; 0.3334 0.9996 0.9982; 0.5008 0.2513 0.0009; 0.3336 0.1674 0.2497; 0.4972 0.4180 0.2486; 0.4971 0.2487 0.5015; 0.3348 0.1641 0.7514; 0.3343 0.4995 0.0008; 0.5016 0.7482 0.9977; 0.3326 0.6645 0.2499; 0.5024 0.9171 0.2511; 0.5014 0.7499 0.4997; 0.3321 0.6681 0.7476; 0.4994 0.9166 0.7512; 0.6669 0.0002 0.9996; 0.8328 0.2497 0.9990; 0.6667 0.1670 0.2505; 0.8353 0.4166 0.2503; 0.6657 0.9993 0.5006; 0.8330 0.2489 0.5011; 0.6651 0.1653 0.7491; 0.8328 0.4174 0.7496; 0.6664 0.5009 0.9993; 0.8322 0.7499 0.9984; 0.8318 0.9186 0.2518; 0.6686 0.5004 0.5006; 0.8348 0.7523 0.4994; 0.6689 0.6669 0.7490; 0.8341 0.9174 0.7498", "Mg": "0.3332 0.0003 0.5000; 0.5011 0.4165 0.7482", "Si": "0.3311 0.5014 0.5016; 0.6671 0.6667 0.2516", "N": "0.9982 0.9994 0.1903; 0.1654 0.2509 0.1897; 0.0010 0.1684 0.4406; 0.1741 0.4235 0.4427; 0.0000 0.0008 0.6912; 0.1672 0.2503 0.6910; 0.0001 0.1670 0.9408; 0.1679 0.4178 0.9390; 0.0005 0.4998 0.1907; 0.1672 0.7482 0.1904; 0.9980 0.6645 0.4405; 0.1561 0.9092 0.4366; 0.0001 0.4997 0.6916; 0.1649 0.7505 0.6915; 0.9989 0.6667 0.9420; 0.1649 0.9155 0.9436; 0.3344 0.9982 0.1909; 0.5021 0.2519 0.1925; 0.3324 0.1782 0.4348; 0.4907 0.4248 0.4444; 0.3324 0.9976 0.7052; 0.4996 0.2393 0.6872; 0.3339 0.1677 0.9440; 0.5009 0.4182 0.9538; 0.3316 0.5007 0.1913; 0.5093 0.7428 0.1934; 0.3331 0.6581 0.4425; 0.5106 0.9091 0.4363; 0.3222 0.5061 0.6759; 0.5011 0.7485 0.6893; 0.3338 0.6660 0.9396; 0.5016 0.9141 0.9439; 0.6673 0.0006 0.1897; 0.8325 0.2514 0.1901; 0.6663 0.1676 0.4403; 0.8339 0.4156 0.4394; 0.6676 0.9979 0.6917; 0.8331 0.2502 0.6914; 0.6667 0.1663 0.9408; 0.8330 0.4172 0.9422; 0.6677 0.5102 0.1964; 0.8236 0.7453 0.1942; 0.6682 0.6659 0.4294; 0.8333 0.9177 0.4407; 0.6782 0.5070 0.6849; 0.8342 0.7515 0.6892; 0.6677 0.6665 0.9398; 0.8336 0.9158 0.9417"}}, "run_times": ["one phase's search with PET-MAD, and its r²SCAN+rVV10 relaxations in our DFT code, 6 runs (96 atoms): 65 to 218 s each on 8 vCPUs (AMD EPYC, Intel Xeon).", "one route's r²SCAN+rVV10 relaxations and elastic bands in our DFT code, with starts and steps from PET-MAD (96 atoms): 633 s on 8 vCPUs (Intel Xeon).", "r²SCAN+rVV10 single points in our DFT code, with a search for lower electronic states and Bader charges (96 atoms): 395 s on 8 vCPUs (AMD EPYC).", "the phases, bands and saddle relaxed again in r²SCAN, in our DFT code, with steps from PET-MAD (96 atoms): 341 s on 8 vCPUs (Intel Xeon).", "r²SCAN single points in our DFT code, with a search for lower electronic states (96 atoms): 122 s on 8 vCPUs (Intel Xeon).", "the phases, bands and saddle relaxed again in PBEsol, in our DFT code, with steps from PET-MAD (96 atoms): 241 s on 8 vCPUs (AMD EPYC).", "PBEsol single points in our DFT code, with a search for lower electronic states (96 atoms): 71 s on 8 vCPUs (AMD EPYC).", "the phases, bands and saddle relaxed again in LDA, in our DFT code, with steps from PET-MAD (96 atoms): 480 s on 8 vCPUs (Intel Xeon).", "LDA single points in our DFT code, with a search for lower electronic states (96 atoms): 113 s on 8 vCPUs (Intel Xeon).", "HSE06 single points in our DFT code, with a search for lower electronic states (96 atoms): 692 s on 16 vCPUs (AMD EPYC)."]}